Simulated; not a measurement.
{"material": "amorphous Co₆₉B₂₄Zr₇", "nominal_atomic_percent": {"B": 24.0, "Co": 69.0, "Zr": 7.0}, "how_its_cells_were_made": "The learned potential PET-OMat-S 1.0 cooled 4 melts of about 100 atoms (starting temperature 2400 to 2600 K) at 66 to 70 K/ps, with its pressure corrected to DFT's, to 45% of their starting temperature, and then to 300 K in a few ps. VASP, in r²SCAN at one k-point, with collinear spin from a ferromagnetic start, then relaxed each glass's atoms and volume at 0 K. So fast a quench leaves more disorder than a real glass has, and the composition may really crystallise or unmix.", "cell": "Number 4 of 4. One cell's values scatter about the glass's.", "atoms_in_the_cell": {"B": 24, "Co": 70, "Zr": 7}, "structure": {"method": "A learned potential's quench, relaxed in r²SCAN by VASP.", "cubic_cell_side_angstrom": 10.115, "positions_angstrom": {"B": [[9.63, 2.34, 7.1], [7.0, 1.99, 1.78], [8.86, 5.54, 0.19], [0.27, 1.84, 8.75], [2.15, 9.27, 6.63], [3.56, 1.58, 3.67], [9.66, 7.34, 6.11], [9.41, 3.7, 3.02], [0.59, 6.05, 7.41], [2.71, 6.73, 9.92], [8.08, 8.23, 1.67], [2.51, 9.41, 1.69], [8.18, 7.56, 7.39], [1.62, 6.44, 1.25], [2.76, 3.8, 8.27], [6.46, 1.56, 4.98], [3.96, 5.54, 2.56], [0.1, 9.52, 3.61], [6.01, 3.65, 8.14], [6.32, 3.35, 2.8], [5.06, 6.99, 2.68], [6.57, 8.37, 4.98], [2.44, 8.43, 4.81], [0.55, 2.58, 3.39]], "Co": [[0.62, 5.98, 9.6], [7.47, 6.34, 1.32], [5.81, 9.88, 8.85], [7.77, 6.64, 5.59], [4.6, 7.3, 8.99], [5.93, 8.34, 1.1], [1.67, 0.78, 0.53], [1.81, 6.96, 6.1], [0.06, 1.04, 4.83], [6.94, 7.48, 3.26], [0.6, 8.91, 5.4], [1.51, 0.71, 2.95], [9.03, 7.77, 9.91], [1.43, 8.31, 0.27], [4.05, 3.49, 2.86], [9.19, 3.69, 9.55], [2.64, 0.29, 5.05], [6.88, 2.39, 9.83], [9.87, 9.93, 9.48], [6.0, 5.22, 2.94], [9.78, 3.28, 5.17], [2.44, 5.68, 8.24], [0.25, 4.48, 1.39], [7.85, 3.97, 1.6], [2.09, 4.58, 6.11], [5.37, 3.67, 0.97], [9.33, 7.59, 3.91], [4.3, 3.71, 6.95], [3.43, 6.87, 4.09], [8.36, 9.03, 5.85], [8.4, 1.48, 8.55], [7.95, 9.42, 8.13], [4.02, 0.09, 7.4], [2.19, 2.76, 4.42], [6.01, 10.04, 5.96], [10.04, 0.28, 7.13], [5.7, 0.6, 1.06], [9.86, 6.82, 1.76], [8.14, 1.47, 6.0], [8.45, 5.38, 3.51], [7.74, 9.95, 0.45], [3.81, 9.4, 0.03], [2.65, 8.07, 8.18], [3.41, 7.44, 1.56], [6.98, 4.84, 9.58], [4.47, 1.84, 5.47], [3.99, 4.64, 4.74], [9.84, 9.27, 1.72], [2.92, 4.9, 0.85], [6.91, 7.32, 9.21], [0.17, 8.09, 7.88], [1.55, 8.18, 3.02], [6.33, 5.65, 7.45], [4.55, 4.81, 9.01], [2.0, 2.84, 1.84], [5.21, 6.03, 0.75], [3.64, 1.1, 1.75], [9.77, 5.42, 5.7], [8.79, 5.85, 8.1], [7.96, 2.47, 3.62], [5.53, 6.59, 4.95], [0.43, 4.06, 7.7], [6.15, 1.79, 7.36], [4.04, 8.39, 6.0], [1.89, 0.06, 8.55], [5.59, 1.65, 3.27], [6.17, 7.96, 7.01], [4.13, 6.18, 6.73], [1.49, 3.16, 9.67], [8.03, 3.63, 7.46]], "Zr": [[4.1, 2.06, 9.35], [9.49, 1.81, 1.23], [1.98, 1.98, 6.86], [7.71, 10.04, 3.4], [6.57, 3.98, 5.33], [4.47, 9.28, 3.45], [1.44, 5.25, 3.56]]}}, "density": {"method": "The volume that VASP's r²SCAN gave after the learned potential's quench.", "known_error": "Against 31 measured amorphous metals it was 3% high on average, and its root-mean-square error in a change was 9%.", "g_per_cm3": 8.06}}